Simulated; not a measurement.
{"formula": "SrC2", "space_group": "I4/mmm", "property": "relaxed structure and ground state", "method": {"name": "B3LYP", "program": "dft", "in_general": "The crystal is relaxed with density functional theory in a plane-wave PAW code, using B3LYP, a hybrid functional that was fitted to molecules, with a fifth of exact exchange, with spin. DFT starts from a learned potential's guess (PET-MAD or PET-OMat) where that lies near the starting structure, and from the starting structure too where the guess goes far. A few collinear magnetic orders are tried wherever a moment survives, and the relaxation keeps the starting symmetry unless such an order lowers it. All this is at 0 K, for perfectly ordered crystals, without zero-point energy, spin–orbit coupling, a Hubbard U or long-range dispersion forces. Here r²SCAN relaxes each crystal first and searches its magnetic orders. B3LYP then relaxes it again on a coarser k-mesh, and its energy is corrected to the usual mesh by the change that r²SCAN shows between the two. In HSE06, where we tested it, that leaves an error of about 2 meV per atom in an insulator, and up to 20 in a metal. Where both functionals give a crystal no moments and a gap of over 0.15 eV, and r²SCAN shows that the coarser mesh displaces its structure, that is corrected in the same way."}, "values": {"volume_Å3_per_atom": 19.7, "density_g_per_cm3": 3.14, "formation_energy_eV_per_atom": -0.229, "band_gap_eV": 3.61, "least_direct_gap_eV": 4.4, "magnetic_order": "none"}, "structure": {"cell": {"a": 4.164, "c": 6.818}, "sites": [["Sr", "2a", 0, 0, 0], ["C", "4e", 0, 0, 0.4086]], "relaxed_in": "B3LYP", "starting_structure": "a calculated one from the Materials Project", "before_relaxation": {"space_group": "I4/mmm", "cell": {"a": 4.098, "c": 6.813}, "sites": [["Sr", "2a", 0, 0, 0], ["C", "4e", 0, 0, 0.4079]]}}, "notes_on_the_results": {"notes": ["Relaxed SrC₂: space group I4/mmm, 3 atoms in the primitive cell, 19.70 Å³ per atom, 3.14 g/cm³", "Neighbours: Sr has 10 C (2 at 2.79 and 8 at 3.01 Å). C has 1 C at 1.25 Å and 5 Sr (1 at 2.79 and 4 at 3.01 Å).", "Formation energy: −0.229 eV per atom, from fcc Sr (space group Fm-3m) and graphite (space group P6_3/mmc).", "Magnetism: no moments.", "r²SCAN had relaxed the crystal to 19.08 Å³ per atom.", "Band gap (B3LYP): 3.61 eV, indirect, from a point near k = (0, 0, 0.75) to the zone-boundary point k = (0.5, 0.5, 0). The least direct gap is 4.40 eV, at the zone-boundary point k = (0.5, 0.5, 0). On this structure r²SCAN's gap is 2.15 eV, and its least direct gap is 2.91 eV. Here k is in the reciprocal axes of the conventional cell."]}, "run_times": {"this_calculation": ["r²SCAN single point, 4 runs (3 atoms): from 1 s (5×5×5 k-mesh) to 4 s (9×9×9 k-mesh) on 4 vCPUs (Intel Xeon), summing to 11 s.", "r²SCAN relaxation (3 atoms, 144 k-points, 5 steps): 4 s on 4 vCPUs (Intel Xeon).", "B3LYP relaxation (3 atoms, 5×5×5 k-mesh, 6 steps): 29 s on 16 vCPUs (Intel Xeon).", "r²SCAN single point with band energies, 2 runs (3 atoms, 144 k-points): 1 s (bands at 10 k-points) and 6 s (bands at 92 k-points) on 4 vCPUs.", "B3LYP single point with band energies (3 atoms, 6×6×6 k-mesh, bands at 2 k-points): 8 s on 16 vCPUs (AMD EPYC).", "Together these used 11 vCPU-minutes."]}}